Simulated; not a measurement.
{"formula": "C15H12Cl4N4S4", "space_group": "C2/c", "property": "relaxed structure and formation energy", "method": {"name": "r²SCAN+rVV10", "program": "dft", "known_error": "On molecular and organic crystals with hydrogen in our tests, none with a Hubbard U, it put 14 formation energies 0.1 eV per atom below their measured enthalpies, and made volumes 5% too small, on average. Its competing phases and elements may have used any of our builds. Put on one zero, their energies agreed within 0.13 meV per atom in nine of ten, but about one magnetic run in fifty ended in another state."}, "notes": ["The hull is built from a list of measured and predicted phases of these elements, in the same method. Most of those were relaxed by a learned potential and then loosely by DFT, which in a few left the potential's cell as it was.", "The formation energy leaves out zero-point energy, which matters with so much hydrogen.", "The cohesive energy is relative to free atoms, and not to free molecules.", "An organic compound can lie far above the hull and still keep, since its bonds change only over high barriers.", "The groups are judged by their atoms' distances, and leave out bonds to metals.", "A label such as C1 counts that element's sites, in the structure's order.", "The formation energy is relative to graphite, H₂ molecules, N₂ molecules, orthorhombic S₈ and Cl₂ molecules.", "Our list of phases has no other structure of this formula, so none was compared."], "caution": "Some of these results are doubtful; see the notes after them.", "values": {"formation_energy_eV_per_atom": -0.015, "energy_above_hull_meV_per_atom": 326, "cohesive_energy_eV_per_atom": 4.64, "band_gap_eV": 1.64, "gap_is_direct": false, "least_direct_gap_eV": 1.66, "density_g_per_cm3": 1.74, "volume_Å3_per_atom": 12.72, "magnetic_order": "none", "covalent_groups_of_non_metals_per_formula_unit": {"CH2Cl2": 1, "C7H5N2S2": 2}, "dimensions_of_bonding": 0, "is_polar": false, "nearest_neighbours_Å": {"C–H": 1.08, "C–N": 1.34, "C–C": 1.39, "N–S": 1.58, "C–Cl": 1.78, "H–Cl": 2.52}, "neighbours": {"C1": "2 H at 1.09 Å (113° apart) and 2 Cl at 1.78 Å (Cl–C–Cl 112°)", "C2": "2 N at 1.34 and 1.35 Å and 1 C at 1.46 Å", "C3, C4, C5, C7 and C8": "1 H at 1.08 Å and 2 C at 1.39 to 1.40 Å (C–C–C 120°)", "C6": "3 C (2 at 1.40 and 1 at 1.46 Å)", "H1, H2, H3, H4, H5 and H6": "1 C at 1.08 to 1.09 Å", "N1 and N2": "1 C at 1.34 to 1.35 Å and 1 S at 1.58 to 1.60 Å (C–N–S 115 to 116°)", "S1 and S2": "1 N at 1.58 to 1.60 Å and 1 S at 2.04 Å (N–S–S 95°)", "Cl1": "1 H at 2.52 Å", "Cl2": "1 C at 1.78 Å"}, "lowest_mixture_of_other_formulas": [{"formula": "NH4Cl", "space_group": "P-43m", "share_of_atoms": 0.462, "formation_energy_eV_per_atom": -0.706, "structure_is_from": "the Materials Project"}, {"formula": "C", "share_of_atoms": 0.385}, {"formula": "S", "share_of_atoms": 0.077}, {"formula": "S2Cl2", "space_group": "Fdd2", "share_of_atoms": 0.051, "formation_energy_eV_per_atom": -0.269, "structure_is_from": "the Materials Project"}, {"formula": "N2", "space_group": "P4_2/mnm", "share_of_atoms": 0.026, "formation_energy_eV_per_atom": -0.047, "structure_is_from": "the Materials Project"}], "energy_above_that_mixture_meV_per_atom": 326}, "structure": {"cell": {"a": 25.213, "b": 10.888, "c": 7.454, "beta": 104.16}, "sites": [["C", "4e", 0, 0.0756, 0.25], ["C", "8f", 0.1626, 0.3491, 0.6108], ["C", "8f", 0.1639, 0.1471, 0.2611], ["C", "8f", 0.1912, 0.2382, 0.1881], ["C", "8f", 0.1933, 0.0567, 0.3757], ["C", "8f", 0.2224, 0.3515, 0.6551], ["C", "8f", 0.25, 0.4426, 0.5814], ["C", "8f", 0.2479, 0.2389, 0.2293], ["H", "8f", 0.0163, 0.1309, 0.1545], ["H", "8f", 0.1196, 0.1475, 0.2285], ["H", "8f", 0.1679, 0.3088, 0.1002], ["H", "8f", 0.172, 0.0142, 0.9326], ["H", "8f", 0.2267, 0.5115, 0.4901], ["H", "8f", 0.2302, 0.1903, 0.8247], ["N", "8f", 0.1331, 0.4256, 0.4811], ["N", "8f", 0.1362, 0.2713, 0.6971], ["S", "8f", 0.069, 0.4131, 0.443], ["S", "8f", 0.071, 0.2779, 0.6348], ["Cl", "8f", 0.0451, 0.333, 0.0437], ["Cl", "8f", 0.0541, 0.0157, 0.8818]], "relaxed_in": "r²SCAN+rVV10", "before_relaxation": {"source": "a measured one from the Crystallography Open Database", "space_group": "C2/c", "cell": {"a": 25.119, "b": 11.104, "c": 7.57, "beta": 103.53}, "sites": [["C", "4e", 0, 0.0761, 0.25], ["C", "8f", 0.1607, 0.3475, 0.6128], ["C", "8f", 0.1659, 0.1468, 0.2601], ["C", "8f", 0.193, 0.2361, 0.1891], ["C", "8f", 0.1947, 0.0595, 0.3725], ["C", "8f", 0.2209, 0.3502, 0.6565], ["C", "8f", 0.2486, 0.4395, 0.5848], ["C", "8f", 0.2497, 0.2375, 0.2299], ["H", "8f", 0.0145, 0.1273, 0.1666], ["H", "8f", 0.1278, 0.1456, 0.2318], ["H", "8f", 0.1733, 0.295, 0.114], ["H", "8f", 0.176, 0.0001, 0.9199], ["H", "8f", 0.2291, 0.4983, 0.5087], ["H", "8f", 0.2319, 0.2029, 0.8185], ["N", "8f", 0.1315, 0.4214, 0.4839], ["N", "8f", 0.1341, 0.2718, 0.6993], ["S", "8f", 0.0671, 0.4077, 0.4489], ["S", "8f", 0.0688, 0.2789, 0.637], ["Cl", "8f", 0.0454, 0.3319, 0.0416], ["Cl", "8f", 0.0535, 0.0137, 0.8766]]}}, "measured": ["Measured at 150 K: a = 25.119 Å, b = 11.104 Å, c = 7.570 Å and β = 103.53° (Smith et al., Acta Crystallographica C, 1999; COD 2008762). The relaxed volume is 3.4% smaller. In the measured cell, the relaxed fractional coordinates put every atom but H within 0.10 Å of its measured place, and every H within 0.22 Å. A measured place of H is often rough, above all where it was found with X-rays, which hardly see H and put it too near the atom that it is bonded to."], "notes_on_the_results": {"notes": ["DFT reaches this structure both by itself and after a learned potential has taken the relaxation's first steps. No distortion of lower symmetry was looked for, except any that an order of spins or orbitals brings, so the crystal may be unstable against one.", "The strongest bonds, judged by their lengths, form separate C₇H₅N₂S₂ and CH₂Cl₂ groups and single Cl atoms, and the shortest contact between those is H–H at 2.48 Å. That joins two of one kind of part, and not parts of different kinds. Between atoms other than H it is S–Cl at 2.96 Å.", "No moments survive from a start with parallel spins.", "The band gap is indirect, from the zone-boundary point k = (1, 0, 0) to Γ. At their nearest, the two edges' k-points lie 0.26 Å⁻¹ apart. The least direct gap lies at the zone-boundary point k = (1, 0, 0). Here k is in the reciprocal axes of the conventional cell.", "In our tests on crystals of molecules, so narrow a gap in r²SCAN+rVV10 was typically 25 to 40% narrower than HSE06's, which may itself be too narrow."]}, "run_times": {"relaxation_and_ground_state": ["The learned potential PET-MAD, first guess at the structure, which DFT may not use (78 atoms): 28 s on 4 vCPUs (Intel Xeon).", "r²SCAN+rVV10 single point, 2 runs (78 atoms, 9 k-points, spin-polarised): 18 to 22 s each on 16 vCPUs (Intel Xeon).", "r²SCAN+rVV10 relaxation, 4 runs (78 atoms): from 13 s (48 k-points, 2 steps) to 78 s (9 k-points, 9 steps) on 16 vCPUs, summing to 2.8 min.", "r²SCAN+rVV10 single point with band energies, 2 runs (78 atoms, 9 k-points): 23 s (bands at 22 k-points) and 30 s (bands at 47 k-points) on 16 vCPUs (Intel Xeon).", "Together these used 71 vCPU-minutes."]}}